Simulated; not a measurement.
{"series": "Core levels after a step on hydroxylated α-Al₂O₃(0001), with 15.3 bridging OH per nm²: a precursor of Si binds at O–H and loses NMe₂ as HNMe₂", "what_changes": "the rest of the precursor", "about": "These values are gathered from the members' own records, and the series may have further members that aren't given here. A pair of members is compared in the methods that have both. The methods disagree on it if two put it in opposite orders, each by more than any stated margin, and it's otherwise too close to tell if one is within that margin. Signs are counted likewise. A percentage is null where the mean size is within the margin. Agreement between methods doesn't show that they're right.", "quantities": [{"quantity": "Si 2p3/2 binding energy from the clean face's vacuum level, in eV", "methods_and_checks": ["Plane-wave PAW DFT in VASP 6.6.1, as the difference of total energies with and without a core hole, corrected on a surface for the hole's periodic images. Each functional takes the same structure, which r²SCAN+rVV10 in our DFT code relaxed, mostly from a learned potential's proposal. Each element's binding energies are tied to one measured line, so the functionals' agreement on their size shows little, and it's their changes between members that test them. The runs have a frozen core, and on our test molecules r²SCAN's 2p shifts of Al, Si, P and S were on average 6 to 7% larger than all-electron PySCF's, by up to 0.6 eV, and some metals' were off by as large a share or more. A small shift whose initial- and final-state parts nearly cancel can be off by a larger one. A member with unlike atoms of an element gives the sort that its note names. Unless the quantity names an element, that atom can be of another element from one member to the next, as the one that binds comes first. Outside metals each face has its own zero, its vacuum level, so a change of binding energy between faces includes that of their potentials, and spectra wouldn't show it as it stands. Members can differ in their site and coverage, and their own records have the known errors."], "members": [{"member": "SiH(NMe₂)₃", "note": "2p3/2 of Si in C4H13N2Si, bonded to H and 2 N, and to O of the surface; its sort is unchecked against measurements", "r²SCAN": 105.72, "HSE06": 105.75, "PBEsol": 105.61}, {"member": "SiMe₂(NMe₂)₂", "note": "2p3/2 of Si in C4H12NSi, bonded to N and 2 C, and to O of the surface; its sort is unchecked against measurements", "r²SCAN": 105.4, "HSE06": 105.41, "PBEsol": 105.33}], "agreement": {"margin": 0.1, "all methods": {"on_each_member's_sign": {"agree": 2, "disagree": 0}, "on_each_pair's_order": {"agree": 1, "disagree": 0}}, "HSE06 against r²SCAN": {"on_each_member's_sign": {"agree": 2, "disagree": 0}, "on_each_pair's_order": {"agree": 1, "disagree": 0}, "mean_difference": 0.02, "mean_absolute_difference_as_percent_of_the_mean_size": 0.0, "mean_absolute_difference_in_changes_between_members_as_percent_of_their_mean_size": 6.3}, "PBEsol against r²SCAN": {"on_each_member's_sign": {"agree": 2, "disagree": 0}, "on_each_pair's_order": {"agree": 1, "disagree": 0}, "mean_difference": -0.09, "mean_absolute_difference_as_percent_of_the_mean_size": 0.1, "mean_absolute_difference_in_changes_between_members_as_percent_of_their_mean_size": 12.5}}}, {"quantity": "N 1s binding energy from the clean face's vacuum level, in eV", "methods_and_checks": ["Plane-wave PAW DFT in VASP 6.6.1, as the difference of total energies with and without a core hole, corrected on a surface for the hole's periodic images. Each functional takes the same structure, which r²SCAN+rVV10 in our DFT code relaxed, mostly from a learned potential's proposal. Each element's binding energies are tied to one measured line, so the functionals' agreement on their size shows little, and it's their changes between members that test them. The runs have a frozen core, and on our test molecules r²SCAN's 2p shifts of Al, Si, P and S were on average 6 to 7% larger than all-electron PySCF's, by up to 0.6 eV, and some metals' were off by as large a share or more. A small shift whose initial- and final-state parts nearly cancel can be off by a larger one. A member with unlike atoms of an element gives the sort that its note names. Unless the quantity names an element, that atom can be of another element from one member to the next, as the one that binds comes first. Outside metals each face has its own zero, its vacuum level, so a change of binding energy between faces includes that of their potentials, and spectra wouldn't show it as it stands. Members can differ in their site and coverage, and their own records have the known errors."], "members": [{"member": "SiH(NMe₂)₃", "note": "1s of N in C4H13N2Si, bonded to 2 C and Si; its sort is unchecked against measurements", "r²SCAN": 402.97, "HSE06": 402.99, "PBEsol": 403.12}, {"member": "SiMe₂(NMe₂)₂", "note": "1s of N in C4H12NSi, bonded to 2 C and Si; its sort is unchecked against measurements", "r²SCAN": 402.95, "HSE06": 402.97, "PBEsol": 403.1}], "agreement": {"margin": 0.1, "all methods": {"on_each_member's_sign": {"agree": 2, "disagree": 0}, "on_each_pair's_order": {"agree": 0, "disagree": 0, "too_close_to_tell": 1}}, "HSE06 against r²SCAN": {"on_each_member's_sign": {"agree": 2, "disagree": 0}, "on_each_pair's_order": {"agree": 0, "disagree": 0, "too_close_to_tell": 1}, "mean_difference": 0.02, "mean_absolute_difference_as_percent_of_the_mean_size": 0.0, "mean_absolute_difference_in_changes_between_members_as_percent_of_their_mean_size": null}, "PBEsol against r²SCAN": {"on_each_member's_sign": {"agree": 2, "disagree": 0}, "on_each_pair's_order": {"agree": 0, "disagree": 0, "too_close_to_tell": 1}, "mean_difference": 0.15, "mean_absolute_difference_as_percent_of_the_mean_size": 0.0, "mean_absolute_difference_in_changes_between_members_as_percent_of_their_mean_size": null}}}, {"quantity": "C 1s binding energy from the clean face's vacuum level, in eV", "methods_and_checks": ["Plane-wave PAW DFT in VASP 6.6.1, as the difference of total energies with and without a core hole, corrected on a surface for the hole's periodic images. Each functional takes the same structure, which r²SCAN+rVV10 in our DFT code relaxed, mostly from a learned potential's proposal. Each element's binding energies are tied to one measured line, so the functionals' agreement on their size shows little, and it's their changes between members that test them. The runs have a frozen core, and on our test molecules r²SCAN's 2p shifts of Al, Si, P and S were on average 6 to 7% larger than all-electron PySCF's, by up to 0.6 eV, and some metals' were off by as large a share or more. A small shift whose initial- and final-state parts nearly cancel can be off by a larger one. A member with unlike atoms of an element gives the sort that its note names. Unless the quantity names an element, that atom can be of another element from one member to the next, as the one that binds comes first. Outside metals each face has its own zero, its vacuum level, so a change of binding energy between faces includes that of their potentials, and spectra wouldn't show it as it stands. Members can differ in their site and coverage, and their own records have the known errors."], "members": [{"member": "SiH(NMe₂)₃", "note": "1s of C in C4H13N2Si, bonded to 3 H and N; its sort is unchecked against measurements", "r²SCAN": 290.25, "HSE06": 290.25, "PBEsol": 290.19}, {"member": "SiMe₂(NMe₂)₂", "note": "1s of C in C4H12NSi, bonded to 3 H and Si; its sort is unchecked against measurements", "r²SCAN": 288.66, "HSE06": 288.67, "PBEsol": 288.69}], "agreement": {"margin": 0.1, "all methods": {"on_each_member's_sign": {"agree": 2, "disagree": 0}, "on_each_pair's_order": {"agree": 1, "disagree": 0}}, "HSE06 against r²SCAN": {"on_each_member's_sign": {"agree": 2, "disagree": 0}, "on_each_pair's_order": {"agree": 1, "disagree": 0}, "mean_difference": 0.005, "mean_absolute_difference_as_percent_of_the_mean_size": 0.0, "mean_absolute_difference_in_changes_between_members_as_percent_of_their_mean_size": 0.6}, "PBEsol against r²SCAN": {"on_each_member's_sign": {"agree": 2, "disagree": 0}, "on_each_pair's_order": {"agree": 1, "disagree": 0}, "mean_difference": -0.015, "mean_absolute_difference_as_percent_of_the_mean_size": 0.0, "mean_absolute_difference_in_changes_between_members_as_percent_of_their_mean_size": 5.7}}}, {"quantity": "shift from the substrate's own line, of a surface atom that the species has changed, in eV", "methods_and_checks": ["Plane-wave PAW DFT in VASP 6.6.1, as the difference of total energies with and without a core hole, corrected on a surface for the hole's periodic images. Each functional takes the same structure, which r²SCAN+rVV10 in our DFT code relaxed, mostly from a learned potential's proposal. Each element's binding energies are tied to one measured line, so the functionals' agreement on their size shows little, and it's their changes between members that test them. The runs have a frozen core, and on our test molecules r²SCAN's 2p shifts of Al, Si, P and S were on average 6 to 7% larger than all-electron PySCF's, by up to 0.6 eV, and some metals' were off by as large a share or more. A small shift whose initial- and final-state parts nearly cancel can be off by a larger one. A member with unlike atoms of an element gives the sort that its note names. Unless the quantity names an element, that atom can be of another element from one member to the next, as the one that binds comes first. Outside metals each face has its own zero, its vacuum level, so a change of binding energy between faces includes that of their potentials, and spectra wouldn't show it as it stands. Members can differ in their site and coverage, and their own records have the known errors."], "members": [{"member": "SiH(NMe₂)₃", "note": "1s of surface O bonded to 2 Al, and to Si of the species; its sort is unchecked against measurements", "r²SCAN": 0.92, "HSE06": 0.91, "PBEsol": 0.88}, {"member": "SiMe₂(NMe₂)₂", "note": "1s of surface O bonded to 2 Al, and to Si of the species; its sort is unchecked against measurements", "r²SCAN": 0.76, "HSE06": 0.75, "PBEsol": 0.72}], "agreement": {"margin": 0.1, "all methods": {"on_each_member's_sign": {"agree": 2, "disagree": 0}, "on_each_pair's_order": {"agree": 1, "disagree": 0}}, "HSE06 against r²SCAN": {"on_each_member's_sign": {"agree": 2, "disagree": 0}, "on_each_pair's_order": {"agree": 1, "disagree": 0}, "mean_difference": -0.01, "mean_absolute_difference_as_percent_of_the_mean_size": 1.2, "mean_absolute_difference_in_changes_between_members_as_percent_of_their_mean_size": 0.0}, "PBEsol against r²SCAN": {"on_each_member's_sign": {"agree": 2, "disagree": 0}, "on_each_pair's_order": {"agree": 1, "disagree": 0}, "mean_difference": -0.04, "mean_absolute_difference_as_percent_of_the_mean_size": 4.8, "mean_absolute_difference_in_changes_between_members_as_percent_of_their_mean_size": 0.0}}}]}